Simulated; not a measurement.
{"what": "the O 1s, Ti 2p and Hf 4f XPS lines at a defect", "defect": "interstitial O", "place": "2.1 Å from the electrode's outer plane at interface 1", "stack": "monoclinic HfO₂(010) between TiN(001) electrodes", "series": ["XPS lines: Interstitial O, in a stack of monoclinic HfO₂(010) between TiN(001) electrodes, by its depth", "XPS lines: Interstitial O at the interface, for monoclinic HfO₂ between electrodes, by the electrode", "XPS lines: Interstitials at interface 1, in a stack of monoclinic HfO₂(010) between TiN(001) electrodes, by the element"], "model": "The clean cell has 288 atoms and an area of 107 Å², with sides of 10.6 and 10.7 Å. It repeats the electrode and the oxide with no vacuum, so it's a shorted capacitor with two interfaces, whose outer planes of metal are 21.5 Å apart. The electrode is 5 atomic planes of rock-salt TiN(001). It's strained by +2.5% and −3.0% in the plane, to fit the oxide, which has r²SCAN's lattice. The oxide has its exact formula, with no further oxygen for the electrode. From interface 1 to 2, its planes of 8 cations have 12, 12, 16, 16, 16, 16, 13 and 11 O atoms before, between and after them. The electrode has drawn O outwards, so that the oxide's outer layers are rebuilt and have O vacancies of their own. The learned potential PET-MAD annealed its faces from 2200 K, with springs that kept the electrode whole and the layers from mixing. r²SCAN took the lowest of 3 such stacks, tried 14 local disturbances on it (none of the last round lowered it by over 0.06 eV), and relaxed its atoms and period. It is one model, and a real interface has many structures. ", "method": "XPS binding energies by ΔSCF in VASP 6.6.1, with plane waves to 420 eV and PAW potentials, in the meta-GGA r²SCAN, the meta-GGA LAK and the GGA PBEsol, each self-consistent. A binding energy is the total energy with one core electron taken from one atom, less the ground state's, with the atoms held. The valence electrons relax about the hole. The hole is spherical and has no spin, and the other core electrons are frozen, so there are no multiplets, spin–orbit splittings, satellites or widths. The structures were relaxed beforehand in our DFT code's r²SCAN. The runs have the one k-point (¼, ¼, 0), 0.2 eV of Gaussian smearing and no spin. The electron goes to the Fermi level, so the cell stays neutral. The hole's periodic images are removed by this study's own model of a Gaussian charge between grounded plates, with the oxide's calculated optical permittivity. The metal's electrons screen the hole, partly on its own atom, whose gain is counted in the bands within about 1 eV of the Fermi level. Holes are made only in the metal and within about 5.5 Å of it, since in so small a cell a further one and its images can pull the oxide's conduction band down to the Fermi level. The defect has the lowest form that a search found near its site, from starts that were built by rule or proposed by learned potentials. It's named as it was built, and its bonds show what it became. Only a few of the added and near atoms have a hole. Most near ones were picked for a bond to an added atom or for the largest change of their potential in our DFT code, so they aren't typical. The Fermi level sets its charge. Its own images are removed by that model too, with the static permittivity and a charge that is fitted to the far atoms' levels. The PAW files are Hf_sv_GW, N, O and Ti_sv. Where mixing didn't settle, a run went on by direct minimisation, and any error from FEXCP is that first try's.", "known_errors": "Against measurements, this study's HSE06 values (r²SCAN's at metals) were off on average by 0.32 eV (28.4%) in 55 shifts of atoms at interfaces or defects (with the right sign in 50 of the 51 of 0.3 eV or more), 0.33 eV (12.1%) in 16 shifts between layers (with the right sign in 16 of the 16 of 0.3 eV or more) and 0.42 eV (42% of a typical shift of 1 eV) in 38 lines counted from another element's or from a metal's Fermi level. Our marks are 25% with nine right signs in ten for each of the first two groups, and 0.5 eV for the third. By those, the first misses. Without GeO₂'s values, whose miss led us to change Ge's PAW file, the first group was 0.29 eV (26.6%) off, and the first misses. 49 more measured values have no calculated one. A measured peak's assignment to a bonding is itself often inferred, and some were measured on another shell, as Ga's and Ge's 3d. Of the shifts in the first two groups, O's 12 were 0.50 eV (32.1%) off. As a test of the frozen core, HSE06's shifts between gas molecules were set against all-electron ΔSCF in PySCF: O 1s was, on average over 15 shifts, 0.02 eV (1%) off; Ti 2p was, in one shift, 0.29 eV (7%) too large; Hf 4f was, on average over 3 shifts, 0.29 eV (21%) too large. The oxide's binding energies include this model's interface dipole, and are probably too high: against 18 measurements, such stacks' barriers for electrons in our DFT code's HSE06 were 0.8 eV off on average (25%) with oxidised interfaces and 1.3 eV (42%) with stoichiometric ones, mostly too low. In r²SCAN, in two stacks on Ru, a 4 × 4 mesh of k-points lowered the metal's line by 0.12 to 0.13 eV, which can be most of a metal atom's shift, and six of the oxide's by up to 0.06 eV (6% of a shift of 1 eV). In four stacks, twice the area moved eight of the oxide's lines by −0.07 to +0.12 eV. It raised most those whose hole draws part of an electron into the oxide, as happens where the barrier is low. ", "notes": ["With the defect, O139 lies 2.7 Å from its own site in the clean stack; the added O289 has taken the site of O139; 13 bonds beyond the defect's own atoms have formed or broken, so the changes include a rearrangement of the stack.", "The electrode has drawn O outwards, so that the oxide's outer layers are rebuilt and have O vacancies of their own. ", "No value is given where the hole and its periodic images pull an empty level of the oxide down to the Fermi level, and so draw electrons from the metal, which sudden photoemission need not do. That is so in r²SCAN, LAK and PBEsol for Hf254 in the clean stack, Hf156 in the clean stack and Hf253 in the clean stack.", "A hole within 3.5 Å of the metal can take much of an electron from it. Its value is then that of this well-screened state, which lies up to about 1 eV under the poorly screened one, may hold only part of the line's intensity, and doesn't count in a mean line. That is so in r²SCAN, LAK and PBEsol for Hf135 in the clean stack and Hf135 with the defect."], "conventions": "A shift is positive where the binding energy is higher, and counts from a layer's mean line in the clean stack: O 1s and Hf 4f from that of the monoclinic HfO₂(010) and Ti 2p from that of the electrode. A mean line is that of the layer's regular inner atoms, with their mean initial state and the mean screening of up to three of them. In the oxide they are those 3 to 5.5 Å from the metal, which screens them more than it would a thick film, and so unevenly that this zero is uncertain by a few tenths of an eV. A shift's initial-state part is that of the core's Kohn–Sham level in the ground state, and its final-state part is the rest, which comes from how the hole is screened. Each binding energy is calculated as a difference from the same line in a gas, and put on an absolute scale by the measured O 1s at 539.9 eV in H₂O (as given in Huang, J. Chem. Theory Comput., 20, 7990, 2024) and Ti 2p₃/₂ at 465.4 eV in TiCl₄ (as given in Kahk, Faraday Discuss., 236, 364, 2022). A shift uses no measured value. Bader charges are our DFT code's, in r²SCAN, without the hole. Atoms keep their numbers in the clean stack. A depth counts from the plane that divides two layers, which an interface's own atoms can lie on either side of. Added atoms follow the last. A change is an atom's binding energy with the defect, less its own in the clean stack. Places in Å count from the defect's centre, with z across the layers.", "mean_lines_of_the_clean_stack": [{"line": "Ti 2p", "layer": "electrode", "inner_atoms": 12, "of_which_a_hole_counts_in_the_mean": 1, "shift_eV": "the zero", "Ti 2p₃/₂ binding energy from the Fermi level, eV": {"r²SCAN": 455.09, "LAK": 454.97, "PBEsol": 455.52}, "standard_deviation_of_their_initial_state_shifts_in_PBEsol_eV": 0.02}, {"line": "Hf 4f", "layer": "monoclinic HfO₂(010)", "inner_atoms": 9, "of_which_a_hole_counts_in_the_mean": 0, "shift_eV": "the zero", "standard_deviation_of_their_initial_state_shifts_in_PBEsol_eV": 0.33}, {"line": "O 1s", "layer": "monoclinic HfO₂(010)", "inner_atoms": 25, "of_which_a_hole_counts_in_the_mean": 3, "shift_eV": "the zero", "O 1s binding energy from the Fermi level, eV": {"r²SCAN": 531.34, "LAK": 531.37, "PBEsol": 531.31}, "standard_deviation_of_their_initial_state_shifts_in_PBEsol_eV": 0.31, "part of the line that is screening by the other layers, in the continuum model, eV": -0.27}], "the_same_atoms_in_the_clean_stack": [{"atom": "Ti120", "place": "in the electrode's outer plane at interface 1", "bonds_angstrom": {"N108": 2.002, "N90": 2.058, "N109": 2.088, "N117": 2.141, "O139": 2.155, "N99": 2.228}, "bader_charge": 1.89, "Ti 2p shift, eV": {"r²SCAN": 0.09, "LAK": 0.1, "PBEsol": 0.06}, "parts_of_PBEsol's_shift_eV": {"initial_state": 0.06, "final_state": 0.0}, "Ti 2p₃/₂ binding energy from the Fermi level, eV": {"r²SCAN": 455.18, "LAK": 455.07, "PBEsol": 455.58}}, {"atom": "Hf135", "place": "2.7 Å into the monoclinic HfO₂(010) from the electrode's outer plane at interface 1", "bonds_angstrom": {"O144": 1.99, "O124": 2.048, "O152": 2.089, "O139": 2.101, "O150": 2.238, "O127": 2.259, "N117": 2.687}, "bader_charge": 2.71, "Hf 4f binding energy from the Fermi level, less that of gaseous HfF₄ from the vacuum, eV": {"r²SCAN": -8.18, "LAK": -8.01, "PBEsol": -8.25}, "its_gain_of_electrons_with_the_hole_in_r²SCAN": 0.51}, {"atom": "O139", "place": "2.1 Å into the monoclinic HfO₂(010) from the electrode's outer plane at interface 1", "bonds_angstrom": {"Hf131": 1.91, "Hf135": 2.101, "Ti120": 2.155}, "bond_angles_degrees": [95, 100, 116], "bader_charge": -1.27, "O 1s shift, eV": {"r²SCAN": -0.47, "LAK": -0.46, "PBEsol": -0.43}, "parts_of_PBEsol's_shift_eV": {"initial_state": -0.11, "final_state": -0.32}, "O 1s binding energy from the Fermi level, eV": {"r²SCAN": 530.87, "LAK": 530.9, "PBEsol": 530.88}, "its_gain_of_electrons_with_the_hole_in_r²SCAN": 0.0}], "with_the_defect": [{"place": "2.1 Å into the monoclinic HfO₂(010) from the electrode's outer plane at interface 1", "new_bonds_angstrom": {"N109–Hf131": 2.85, "Ti120–O289": 2.07, "O123–Hf131": 2.26, "O128–Hf131": 2.61, "Hf131–O151": 2.27, "Hf131–O289": 2.01, "Hf135–O289": 2.1, "O139–Hf155": 1.94, "O140–Hf158": 2.46, "O148–Hf159": 2.25}, "broken_bonds_angstrom": {"N99–Hf131": 4.07, "Ti120–O139": 4.47, "O121–Hf131": 4.94, "O127–Hf131": 4.49, "Hf135–O139": 3.57, "O148–Hf160": 4.0}, "atoms_with_a_hole": [{"atom": "O289", "which": "added", "place": "2.1 Å into the monoclinic HfO₂(010) from the electrode's outer plane at interface 1", "bonds_angstrom": {"Hf131": 2.015, "Ti120": 2.068, "Hf135": 2.102}, "bond_angles_degrees": [109, 109, 140], "bader_charge": -1.33, "O 1s shift, eV": {"r²SCAN": -0.77, "LAK": -0.76, "PBEsol": -0.72}, "parts_of_PBEsol's_shift_eV": {"initial_state": -0.47, "final_state": -0.25}, "O 1s binding energy from the Fermi level, eV": {"r²SCAN": 530.57, "LAK": 530.61, "PBEsol": 530.59}, "its_gain_of_electrons_with_the_hole_in_r²SCAN": -0.01}, {"atom": "Ti120", "which": "bonded to the added O", "place": "in the electrode's outer plane at interface 1", "bonds_angstrom": {"O289": 2.068, "N117": 2.078, "N109": 2.102, "N90": 2.113, "N99": 2.117, "N108": 2.137}, "bader_charge": 1.94, "Ti 2p shift, eV": {"r²SCAN": 0.31, "LAK": 0.33, "PBEsol": 0.25}, "parts_of_PBEsol's_shift_eV": {"initial_state": 0.26, "final_state": -0.01}, "Ti 2p₃/₂ binding energy from the Fermi level, eV": {"r²SCAN": 455.4, "LAK": 455.3, "PBEsol": 455.77}, "change_eV": {"r²SCAN": 0.22, "LAK": 0.23, "PBEsol": 0.19}, "parts_of_PBEsol's_change_eV": {"initial_state": 0.2, "final_state": -0.01}}, {"atom": "Hf135", "which": "bonded to the added O", "place": "2.6 Å into the monoclinic HfO₂(010) from the electrode's outer plane at interface 1", "bonds_angstrom": {"O144": 2.022, "O289": 2.102, "O124": 2.123, "O127": 2.161, "O152": 2.164, "O150": 2.224, "N117": 2.593}, "bader_charge": 2.74, "Hf 4f binding energy from the Fermi level, less that of gaseous HfF₄ from the vacuum, eV": {"r²SCAN": -8.05, "LAK": -7.89, "PBEsol": -8.13}, "its_gain_of_electrons_with_the_hole_in_r²SCAN": 0.38, "change_eV": {"r²SCAN": 0.14, "LAK": 0.12, "PBEsol": 0.12}, "parts_of_PBEsol's_change_eV": {"initial_state": -0.02, "final_state": 0.14}}, {"atom": "O139", "which": "2.7 Å from the defect's centre", "place": "4.3 Å into the monoclinic HfO₂(010) from the electrode's outer plane at interface 1", "bonds_angstrom": {"Hf155": 1.945, "Hf131": 1.967}, "bond_angles_degrees": [108], "bader_charge": -1.24, "O 1s shift, eV": {"r²SCAN": -1.17, "LAK": -1.16, "PBEsol": -1.14}, "parts_of_PBEsol's_shift_eV": {"initial_state": -1.09, "final_state": -0.05}, "O 1s binding energy from the Fermi level, eV": {"r²SCAN": 530.17, "LAK": 530.21, "PBEsol": 530.18}, "its_gain_of_electrons_with_the_hole_in_r²SCAN": 0.0, "change_eV": {"r²SCAN": -0.7, "LAK": -0.7, "PBEsol": -0.7}, "parts_of_PBEsol's_change_eV": {"initial_state": -0.98, "final_state": 0.28}}], "near_atoms_angstrom": {"O289": [0.0, 0.0, 0.0], "Hf131": [-1.77, 0.54, 0.81], "Ti120": [-0.13, 0.14, -2.06], "Hf135": [2.01, -0.26, 0.55], "O139": [-0.68, 1.42, 2.19], "O127": [1.61, -2.29, -0.07], "N117": [1.91, -0.27, -2.04], "O124": [2.25, 1.74, -0.12], "N99": [-0.46, -1.95, -2.14], "N109": [-2.18, 0.57, -2.01], "O143": [-2.66, -1.43, -0.01], "N108": [0.15, 2.26, -2.11], "O148": [-1.92, -0.96, 2.38], "O152": [2.14, 0.99, 2.31], "O123": [-2.16, 2.65, 0.11], "Ti110": [1.62, -2.31, -2.11], "Ti119": [2.22, 1.76, -2.14]}, "PBEsol's initial-state changes of the near atoms' lines, with no hole, eV": {"Hf131 4f": 0.32, "Ti120 2p": 0.2, "Hf135 4f": -0.02, "O139 1s": -0.98, "O127 1s": -0.92, "N117 1s": 0.05, "O124 1s": -0.38, "N99 1s": -0.4, "N109 1s": 0.12, "O143 1s": -0.64, "N108 1s": -0.06, "O148 1s": -0.57, "O152 1s": -0.13, "O123 1s": 0.4, "Ti110 2p": 0.13, "Ti119 2p": 0.06}}], "agreement_of_the_functionals_on_the_changes": {"margin": 0.1, "all methods": {"on_each_atom's_sign": {"agree": 3, "disagree": 0}, "on_each_pair's_order": {"agree": 2, "disagree": 0, "too_close_to_tell": 1}}, "LAK against r²SCAN": {"on_each_atom's_sign": {"agree": 3, "disagree": 0}, "on_each_pair's_order": {"agree": 2, "disagree": 0, "too_close_to_tell": 1}, "mean_difference": -0.00333, "mean_absolute_difference_as_percent_of_the_mean_size": 2.8, "mean_absolute_difference_in_changes_between_atoms_as_percent_of_their_mean_size": 3.3}, "PBEsol against r²SCAN": {"on_each_atom's_sign": {"agree": 3, "disagree": 0}, "on_each_pair's_order": {"agree": 2, "disagree": 0, "too_close_to_tell": 1}, "mean_difference": -0.0167, "mean_absolute_difference_as_percent_of_the_mean_size": 4.7, "mean_absolute_difference_in_changes_between_atoms_as_percent_of_their_mean_size": 3.3}}, "median minutes for one hole on 32 CPUs, with each functional starting from the last one's orbitals": {"PBEsol": 17.3, "r²SCAN": 14.9, "LAK": 20.2}, "run_times": ["single points of the ground state in VASP, in PBEsol, then r²SCAN, then LAK, 2 runs (288 to 289 atoms): 1,789 to 6,211 s each on 32 vCPUs (AMD EPYC).", "single points with a core hole in VASP, in PBEsol, then r²SCAN, then LAK, 14 runs (288 to 289 atoms): 2,094 to 11,278 s each on 32 vCPUs (AMD EPYC, Intel Xeon)."]}